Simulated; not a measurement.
{"formula": "ErIrGe2", "space_group": "Immm", "property": "optical response and colour of a metal", "method": {"name": "r²SCAN", "program": "our DFT code", "known_error": "In our tests on 21 metals, its reflectance near 633 nm missed the measured one by 4 percentage points in the median, but by 19 to 28 in copper, TiN and AuAl₂, and in an earlier test by 38 in VN."}, "notes": ["The spectrum is that of independent particles, without local fields or spin–orbit coupling. The free electrons' damping isn't calculated, but taken as 0.1 eV. The transitions between bands are smeared by 0.1 eV, and their lifetimes, which would smooth peaks and dips, are left out.", "A reflectance is a flat surface's at normal incidence, and the colour is that of its mirror reflection in daylight. They and ε are means over polarisations. The film is free-standing and has that mean ε, and the sunlight is AM1.5G. The sphere is far smaller than the wavelength, and a value for a range is a mean over photon energy.", "The 4f electrons of Er are held in the core, so every transition from or to them is missing.", "The lowest plasmon is taken as the first energy at which ε₁ rises through zero with an ε₂ under 2, or under 5 if that zero is sharp. The strongest peak of energy loss can lie far higher. Over 8 eV ε₁ often grazes zero, so the plasmon can be many eV wide, and another zero could have counted. Its energy hasn't been tested against measurement.", "The remaining notes are on the crystal's structure and ground state.", "Er is calculated as trivalent, with its 4f electrons held in the core, so their moment and levels are left out. Its PAW file is pslibrary's, regenerated with an added f projector that was set by agreement with VASP.", "The ground state's values with spin–orbit coupling are our DFT code's without it, plus the changes that VASP finds in r²SCAN, since our DFT code can't add it with our PAW files that hold 4f electrons in the core."], "structure": {"cell": {"a": 4.221, "b": 8.801, "c": 16.029}, "sites": [["Er", "4g", 0, 0.2394, 0], ["Er", "4i", 0, 0, 0.2052], ["Ir", "8l", 0, 0.249, 0.3552], ["Ge", "4i", 0, 0, 0.423], ["Ge", "4j", 0.5, 0, 0.0763], ["Ge", "8l", 0, 0.3467, 0.2019]], "relaxed_in": "r²SCAN", "starting_structure": "a measured one from the Crystallography Open Database"}, "values": {"unscreened_plasma_energy_of_free_electrons_eV": 3.37, "least_unscreened_plasma_energy_over_polarisations_eV": 2.45, "polarisation_of_plasmon_and_onset": "along a", "lowest_plasmon_eV": 18.15, "interband_onset_eV": null, "reflectance_percent": {"450 nm": 43, "550 nm": 44, "633 nm": 41, "650 nm": 41}, "permittivity_at_633_nm": {"ε1": 7.6, "ε2": 13}, "interband_ε2": {"0.5 eV": 46, "0.75 eV": 27, "1 eV": 23, "1.25 eV": 19, "1.5 eV": 15, "2 eV": 13, "3 eV": 14, "5 eV": 11}, "colour_CIELAB": {"L*": 72, "a*": 0, "b*": 0, "C*": 1}, "sunlight_absorbed_by_an_opaque_piece_percent": 51, "daylight_through_a_10_nm_film_percent": 30, "width_of_hyperbolic_range_eV": 0.0, "absorption_of_a_small_sphere_in_water_um2_per_um3": {"400 to 700 nm": 13, "700 to 1350 nm": 7.5}, "mean_interband_ε2_from_800_to_2500_nm": 24}, "ground_state": {"method": "r²SCAN", "program": "our DFT code", "energy_above_hull_meV_per_atom": 0, "magnetic_order_without_4f_moments": "none"}, "notes_on_the_results": {"notes": ["The free electrons' plasma energy is 3.37 eV (4.6 along a, 2.5 along b and 2.5 along c). The plasmon is given for light polarised along a, where the crystal conducts best. That polarisation's ε₁ first rises through zero at 1.37 eV, but with an ε₂ of 11 that is too damped to count as a plasmon. The lowest zero that is sharp, or has little loss, is the plasmon at 18.15 eV.", "For light polarised along a, the ε₂ of the transitions between bands is already over 1 at 0.3 eV, the lowest energy that is looked at, so no onset is given. A clear window, in which it stays under 1 just above the plasmon, is looked for only where the plasmon lies under 5 eV.", "At 633 nm, depending on the polarisation, it reflects 39% along a, 38% along b and 46% along c, a contrast of 8 points.", "The absorption of a small sphere of it in water has no strong, clear peak between 0.5 and 5 eV, but rises to 43 μm² per μm³ by 5 eV. The sphere's plasmon needs ε₁ near −3.5 and a small ε₂.", "From 4.64 eV to 6.26 eV, ε₁ is negative for one polarisation and positive for another, and that is the widest of several such stretches. But to count as hyperbolic it has to be larger in size than ε₂ in both, and no such range is 0.05 eV wide. Within that stretch it comes nearest at 4.98 eV, where ε is 2.4 + 11i along a, −2.8 + 13i along b and 0.09 + 9.3i along c."]}, "run_times": {"this_property": ["Our DFT code, r²SCAN single point with independent-particle optics (16 atoms, 225 k-points, 241 bands, k·p interpolation between the k-points): 73 s on 16 vCPUs (AMD EPYC)."]}}